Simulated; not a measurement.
{"formula": "WMoTe2Se2", "space_group": "P-6m2", "property": "refractive index and optical absorption", "method": {"name": "r²SCAN with spin–orbit coupling, by independent particles, with the shift that would give HSE06's gap without the coupling, and without excitons, local fields or phonons", "program": "dft"}, "notes": ["Optical spectrum by independent particles, in the DFT code with r²SCAN and spin–orbit coupling, on the structure that r²SCAN+rVV10 relaxed, without excitons, local fields or phonons. Each transition is smeared by 0.1 eV, which limits how well an onset is placed.", "The remaining notes are on the crystal's structure and ground state.", "The ground state's two gaps alone don't show whether spin–orbit coupling has inverted the bands.", "With spin–orbit coupling a gap in r²SCAN+rVV10 is usually too narrow, unless the bands are inverted, so it needn't be nearer the real one than the gap without."], "caution": "Some of these results are doubtful; see the notes after them.", "structure": {"cell": {"a": 3.419, "c": 13.643}, "sites": [["W", "1a", 0, 0, 0], ["Mo", "1d", "1/3", "2/3", 0.5], ["Te", "2h", "1/3", "2/3", 0.1354], ["Se", "2g", 0, 0, 0.3811]], "relaxed_in": "r²SCAN+rVV10", "starting_structure": "a calculated one from the Alexandria database"}, "values": {"refractive_index_at_589_nm": null, "onset_of_direct_absorption_at_1_per_μm_eV": null}, "ground_state": {"method": "r²SCAN+rVV10", "program": "dft", "energy_above_hull_meV_per_atom": 71, "magnetic_order": "none"}, "notes_on_the_results": {"notes": ["Since the unshifted direct gap with the coupling is so narrow, none of the figures in these notes is given as a value.", "Every transition is moved up by 0.25 eV, which without the coupling would make the least direct gap 0.62 eV, as in HSE06. The coupling narrows r²SCAN's least direct gap by 0.24 eV, to 0.14 eV, which the shift makes 0.38 eV. It narrows r²SCAN's band gap by 0.24 eV, and the same change turns the 0.62 eV in HSE06 into 0.38 eV.", "Averaged over polarisations, absorption reaches 1 per μm (10⁴ cm⁻¹) at 1.26 eV, which is 0.88 eV above the band gap of 0.38 eV, and 10 per μm at 1.65 eV. At 589 nm (2.10 eV) it is 20 per μm. Direct absorption that is under 1 per μm, but can still matter in a thick piece, begins at the least direct gap of 0.38 eV.", "Some polarisation reaches 1 per μm at 1.25 eV, and at 1.42 eV all of them do, a spread of 0.17 eV. By axis, it is first reached at 1.25 eV across c and 1.42 eV along c.", "Up to 7 eV, the mean ε₂, smoothed by 0.1 eV, has peaks of 18 at 2.7 eV and 17 at 4.8 eV.", "With the ions held, the mean permittivity is 14.63 in the static limit, for a long-wave index of 3.82 and a birefringence of 0.793. At 589 nm the mean refractive index is 4.45 (4.77 across c and 3.76 along c), with a birefringence of 1.002. That photon's energy lies above the direct gap, so the index there is the real part of a complex one, and can change fast with the wavelength. The mean index rises by 0.2283 from 656 to 486 nm, for an Abbe number of 15.1, which doesn't count, since the crystal absorbs at or near those wavelengths.", "Sunlight (AM1.5G) offers 67.1 mA/cm² above the band gap of 0.38 eV, of which a film 500 nm thick on a mirror, with no reflection at its front, absorbs 40.8. With only the radiative loss of a perfect absorber with that gap, the film's efficiency would be 4.9%.", "Without the coupling, by the same functional and shift, absorption would reach 1 per μm at 1.42 eV, which is 0.80 eV above its band gap of 0.62 eV; the spread between polarisations would be 0.34 eV; at 589 nm the absorption would be 21 per μm and the index 4.46; the film's efficiency would be 11.1%.", "Local fields would lower the index and the absorption most for light polarised perpendicular to its layers. The shift exceeds the unshifted direct gap with the coupling, so the strength of the absorption near the edge is uncertain. The coupling could be strong enough here to have inverted the bands, which this crystal's symmetry wouldn't show. If it has, this isn't an ordinary insulator's spectrum. With the coupling the unshifted direct gap is under 0.15 eV. In this sum one k-point at so narrow a gap stands for its whole cell of the mesh, or is missed, so the absorption near the edge and the permittivity can be out several times over.", "The remaining notes are on the crystal's structure and ground state.", "Another structure of this formula, one from the Materials Project in space group P-3m1, lies 37 meV per atom below the crystal.", "In r²SCAN+rVV10, a gap as narrow as this crystal's is often half the real one, or less."], "on_the_method": {"known_error": "Our tests don't cover a spectrum that fails its checks."}}, "run_times": {"this_property": ["r²SCAN single point, 2 runs (6 atoms): 10 s (363 k-points) and 17 s (98 k-points) on 4 vCPUs (Intel Xeon).", "r²SCAN single point with band energies, 2 runs (6 atoms, 243 k-points): 10 s (bands at 9 k-points) and 22 s (bands at 97 k-points) on 4 vCPUs (Intel Xeon).", "HSE06 single point with band energies (6 atoms, 128 k-points, bands at 3 k-points): 42 s on 16 vCPUs (Intel Xeon).", "HSE06 single point (6 atoms, 128 k-points): 25 s on 16 vCPUs (Intel Xeon).", "r²SCAN+SOC single point with band energies (6 atoms, 128 k-points, with a search for the band edges over many further k-points): 16 s on 16 vCPUs (Intel Xeon).", "r²SCAN+SOC ground state and band symmetries (6 atoms, 128 k-points): 17 s on 16 vCPUs (Intel Xeon).", "r²SCAN+SOC single point with independent-particle optics (6 atoms, 300 k-points, 37,500-point k-mesh for the optics, 166 bands): 17 min on 16 vCPUs (Intel Xeon).", "r²SCAN single point with independent-particle optics (6 atoms, 300 k-points, 37,500-point k-mesh for the optics, 83 bands): 2.3 min on 16 vCPUs (Intel Xeon).", "r²SCAN single point with independent-particle optics (6 atoms, 300 k-points, 83 bands, k·p interpolation between the k-points): 47 s on 4 vCPUs (Intel Xeon).", "Together these used 5.6 vCPU-hours."]}}